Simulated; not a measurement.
{"formula": "LaScAu4Al2", "space_group": "R-3m", "property": "electric field gradients and quadrupole couplings", "method": {"name": "r²SCAN", "program": "dft", "known_error": "These runs use's own PAW data, which differ from the ground state's."}, "notes": ["The gradients are for atoms at rest. Vzz is the tensor's principal value of largest size. A coupling is the size of eQVzz/h, for the isotope's tabulated quadrupole moment Q (Stone, IAEA, INDC(NDS)-0833, 2021). A site's number counts its element's sites in the structure's order.", "Spin–orbit coupling is left out, which can move the gradients at and beside Au. In our tests it moved some heavy elements' by next to nothing, and Bi's in Bi₂Se₃ by over half."], "caution": "Some of these results are doubtful; see the notes after them.", "values": {"sites": {"La": {"Vzz_1e21_V_per_m2": -1.63, "asymmetry": 0.0, "isotope": "139La", "quadrupole_coupling_size_MHz": 8.09, "highest_NQR_line_MHz": 1.73}, "Sc": {"Vzz_1e21_V_per_m2": -0.17, "asymmetry": 0.0, "isotope": "45Sc", "quadrupole_coupling_size_MHz": 0.902, "highest_NQR_line_MHz": 0.193}, "Au1": {"Vzz_1e21_V_per_m2": 8.57, "asymmetry": 0.0, "Vzz_axis": "along c (towards a neighbouring Al)", "isotope": "197Au", "quadrupole_coupling_size_MHz": 113, "highest_NQR_line_MHz": 56.7}, "Au2": {"Vzz_1e21_V_per_m2": 14.3, "asymmetry": 0.0, "Vzz_axis": "along c (towards a neighbouring Sc)", "isotope": "197Au", "quadrupole_coupling_size_MHz": 188, "highest_NQR_line_MHz": 94.2}, "Al": {"Vzz_1e21_V_per_m2": 1.89, "asymmetry": 0.0, "isotope": "27Al", "quadrupole_coupling_size_MHz": 6.69, "highest_NQR_line_MHz": 2.01}}}, "structure": {"cell": {"a": 4.526, "c": 27.171}, "sites": [["La", "3a", 0, 0, 0], ["Sc", "3b", 0, 0, 0.5], ["Au", "6c", 0, 0, 0.1244], ["Au", "6c", 0, 0, 0.3979], ["Al", "6c", 0, 0, 0.2358]], "relaxed_in": "r²SCAN", "starting_structure": "a calculated one from the Alexandria database"}, "ground_state": {"method": "r²SCAN", "program": "dft", "energy_above_hull_meV_per_atom": 101, "magnetic_order": "none"}, "notes_on_the_results": {"notes": ["By Löwdin's projections in the DFT code, Au1's d orbitals hold 9.60 electrons, and dxy + dx²−y² − (dxz + dyz)/2 − dz² is −0.04, with z along the axis of Vzz; Au2's d orbitals hold 9.58 electrons, and dxy + dx²−y² − (dxz + dyz)/2 − dz² is 0.00, with z along the axis of Vzz. These counts move charge from anions to cations, so they compare only between sites with like neighbours, and to about 0.03 electron. A positive imbalance makes Vzz more positive, but uneven p orbitals, which aren't counted, often outweigh it.", "The gradient at Au1 and Au2 is less sure than the known error says. Those of linear gold(I) were 11 to 38% too small, and those of square-planar gold(III) up to 1.9 mm/s off, most of all where the measured one is near zero.", "At La, Sc and Al, a coarser mesh of k-points may change the gradient by up to a quarter, or by 0.04 × 10²¹ V/m² where it is small."]}, "run_times": {"this_property": ["r²SCAN single point with electric field gradients (8 atoms, 2,700 k-points): 2.4 min on 4 vCPUs (Intel Xeon).", "r²SCAN single point with electric field gradients on a coarser k-mesh as a check (8 atoms, 1,372 k-points): 21 s on 4 vCPUs (Intel Xeon).", "r²SCAN single point (8 atoms, 722 k-points): 35 s on 4 vCPUs (Intel Xeon).", "Together these used 13 vCPU-minutes."]}}